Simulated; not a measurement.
{"material": "amorphous In₆₆Ga₂₂Si₁₂ oxide", "family": "amorphous oxide semiconductors", "design": {"base": "In", "second": "Si", "second_percent": 12, "third": "Ga", "third_percent": 22, "fourth": null, "fourth_percent": 0}, "nominal_atomic_percent": {"Ga": 8.59, "In": 25.78, "O": 60.94, "Si": 4.69}, "method": "One cell of this glass, which learned potentials quenched from the melt and DFT then relaxed. One cell's values scatter about the glass's. Springs kept the hot anions from pairing. So fast a quench leaves more disorder than a real glass has, and the composition may really crystallise or unmix. VASP then calculated the cells in r²SCAN+rVV10 at one k-point, without spin. A cell counts as relaxed if no force is over 0.15 eV/Å. A learned potential proposes how the ions follow a strain or a field, and directions in which it slides are pinned. That can leave one cell's modulus a fifth too high. The moduli are Voigt's averages, an upper bound. Neighbours are counted within 1.32 times the cation's usual distance to its three nearest anions, and their means are over the cations. The mean bond length averages each kind of bond's median. The formation energy is from the elements' crystals and molecules, whose runs had their own cutoff and k-meshes, with no correction. The electrons' responses are plain r²SCAN's. ε∞ is from our DFT code, by perturbation theory on a 3×3×3 mesh, with the cells as VASP had relaxed them. The ions' part of κ is VASP's, with Born charges from a finite field at one k-point. The spectrum is VASP's, of independent electrons on a 3×3×3 mesh, with the empty bands raised by HSE06's shift. Tauc's line is fitted where α is 30,000 to 200,000 per cm, and no gap is given where it ends well below the cells' lowest transitions. The index is at 633 nm, from our DFT code's ε∞, with that spectrum's dispersion.", "check_against_measurements": {"summary": "Against measurements on dense films and bulk glasses of oxides and oxynitrides, this method's mean error, and its root-mean-square error in a change, were: density 1% low and 5% (45 cases); Young's modulus 18% low and 21% (29 cases); index 1% high and 3% (34 cases); dielectric constant κ 3% low and 37% (76 cases); Tauc gap 13% low and 23% (31 cases, and 1 with no value). Over amorphous materials of all sorts, they were 1% high and 2% for 50 bond lengths, and 1% high and 13% for 53 coordination numbers. No formation energy or thermal conductivity was compared. Those cases had ε∞ from VASP's finite field at one k-point, so the index and κ with our DFT code's ε∞ haven't been compared with measurements.", "properties": {"density": {"bar": "met", "least_change_taken_as_resolved": "12%"}, "Young's modulus": {"bar": "missed, with an error in a change of 21% (23% among films), against a bar of 11% and 64% for predicting no change", "least_change_taken_as_resolved": "26%"}, "refractive index": {"bar": "missed, with an error in a change of 4.1% among films, against a bar of 3.5% and 19% for predicting no change", "least_change_taken_as_resolved": "7%"}, "dielectric constant κ": {"bar": "missed, with an error in a change of 37% (45% among films), against a bar of 15% and 90% for predicting no change", "least_change_taken_as_resolved": "57%"}, "mean bond length": {"bar": "missed, with an error in a change of 2.7% among films, against a bar of 2% and 22% for predicting no change", "least_change_taken_as_resolved": "4%"}, "mean coordination number": {"bar": "missed, with an error in a change of 13% (15% among films), against a bar of 10% and 69% for predicting no change", "least_change_taken_as_resolved": "17%"}}}, "atoms_in_the_cell": {"Ga": 9, "In": 25, "O": 61, "Si": 5}, "density_g_per_cm3": 6.086, "youngs_modulus_gpa": 91.625, "mean_coordination": 5.359, "mean_bond_length_angstrom": 2.067, "formation_energy_ev_per_atom": -1.997, "static_dielectric_constant": 17.834, "refractive_index": 2.044, "bulk_modulus_gpa": 75.363, "shear_modulus_gpa": 35.312, "electronic_dielectric_constant": 4.004, "hse06_gap_between_levels_at_gamma_ev": 2.616, "failures": [], "structure_from_the_learned_potential": {"cubic_cell_side_angstrom": 10.817, "positions_angstrom": {"Ga": [[7.034, 6.825, 1.035], [2.564, 1.514, 5.109], [8.312, 9.309, 6.611], [2.153, 6.695, 2.717], [0.118, 8.057, 8.21], [1.209, 0.511, 1.045], [2.88, 8.796, 9.97], [8.955, 10.671, 9.66], [0.79, 5.758, 10.807]], "In": [[10.725, 0.43, 6.479], [9.908, 2.676, 0.106], [5.765, 4.189, 1.816], [6.189, 4.952, 9.067], [1.751, 3.361, 2.37], [6.558, 3.894, 5.262], [2.62, 5.921, 8.151], [2.992, 3.523, 10.479], [5.616, 9.997, 9.049], [2.638, 8.654, 6.543], [7.585, 1.749, 7.537], [2.651, 9.914, 3.514], [10.317, 8.772, 0.862], [8.946, 6.156, 5.758], [4.424, 2.709, 7.641], [2.155, 0.535, 8.654], [5.643, 7.601, 6.152], [8.02, 7.755, 9.326], [7.447, 9.091, 3.23], [9.576, 5.756, 2.371], [4.635, 1.247, 2.327], [7.884, 1.625, 3.272], [10.604, 8.944, 3.901], [0.738, 3.419, 7.473], [5.696, 0.064, 5.383]], "O": [[0.155, 4.403, 3.555], [2.392, 3.157, 4.336], [9.837, 2.082, 3.345], [10.116, 0.534, 0.12], [2.132, 4.655, 6.454], [10.092, 5.019, 7.092], [5.667, 0.701, 7.488], [6.744, 8.631, 7.736], [9.285, 7.829, 7.171], [10.206, 4.631, 0.775], [7.749, 1.501, 9.611], [7.258, 5.487, 2.238], [0.9, 9.791, 2.113], [10.344, 6.317, 9.39], [8.713, 4.17, 4.735], [8.749, 7.296, 0.727], [6.998, 9.052, 5.25], [1.265, 7.178, 7.101], [3.046, 5.604, 3.965], [6.096, 8.112, 1.99], [4.597, 8.881, 10.691], [6.446, 3.5, 7.502], [6.251, 6.667, 10.242], [0.344, 1.538, 8.247], [4.481, 3.994, 5.701], [3.98, 3.219, 1.578], [1.94, 7.258, 9.826], [9.186, 9.6, 2.446], [8.803, 0.002, 7.715], [9.451, 3.61, 9.092], [1.707, 8.089, 4.09], [1.167, 2.376, 0.555], [2.159, 5.055, 1.134], [6.506, 0.128, 3.309], [5.763, 1.018, 0.557], [7.29, 1.726, 5.475], [2.677, 1.843, 6.896], [4.022, 7.098, 7.219], [6.177, 2.933, 3.366], [9.946, 8.931, 9.601], [3.522, 7.477, 1.797], [9.31, 7.161, 3.954], [4.147, 0.968, 4.395], [4.163, 4.555, 8.894], [10.693, 2.551, 5.718], [1.5, 0.014, 5.04], [6.847, 5.983, 5.652], [0.515, 6.976, 1.663], [6.303, 3.541, 10.639], [9.528, 10.016, 5.31], [4.246, 9.94, 2.253], [8.004, 5.788, 8.467], [4.259, 9.175, 5.323], [1.007, 9.724, 7.571], [2.403, 1.117, 2.427], [1.468, 4.474, 9.277], [1.922, 10.292, 10.485], [7.43, 9.662, 10.098], [8.055, 2.296, 1.217], [3.577, 9.655, 8.413], [3.607, 1.863, 9.412]], "Si": [[3.027, 4.475, 5.114], [6.905, 2.022, 0.09], [9.501, 5.144, 8.61], [10.075, 3.296, 4.391], [4.604, 8.589, 1.475]]}}, "structure_relaxed_by_dft": {"cubic_cell_side_angstrom": 10.798, "positions_angstrom": {"Ga": [[6.996, 6.825, 1.05], [2.52, 1.484, 5.044], [8.279, 9.29, 6.612], [2.137, 6.637, 2.7], [0.109, 8.03, 8.197], [1.228, 0.516, 1.078], [2.878, 8.776, 9.967], [8.946, 10.657, 9.649], [0.782, 5.758, 0.002]], "In": [[10.69, 0.432, 6.47], [9.908, 2.67, 0.094], [5.767, 4.181, 1.811], [6.172, 4.936, 9.026], [1.726, 3.366, 2.37], [6.558, 3.86, 5.225], [2.629, 5.907, 8.163], [3.0, 3.496, 10.455], [5.602, 10.001, 9.037], [2.622, 8.627, 6.536], [7.593, 1.759, 7.512], [2.692, 9.806, 3.539], [10.305, 8.795, 0.869], [8.909, 6.161, 5.732], [4.408, 2.673, 7.588], [2.134, 0.524, 8.636], [5.628, 7.575, 6.136], [7.997, 7.742, 9.328], [7.494, 9.026, 3.246], [9.543, 5.77, 2.363], [4.633, 1.273, 2.342], [7.921, 1.553, 3.24], [10.605, 8.972, 3.903], [0.737, 3.412, 7.461], [5.703, 0.053, 5.353]], "O": [[0.163, 4.461, 3.572], [2.36, 3.165, 4.336], [9.857, 2.131, 3.292], [10.113, 0.522, 0.152], [2.162, 4.633, 6.473], [10.077, 5.014, 7.06], [5.672, 0.698, 7.453], [6.718, 8.615, 7.736], [9.272, 7.811, 7.141], [10.191, 4.614, 0.79], [7.744, 1.494, 9.586], [7.257, 5.477, 2.25], [0.948, 9.756, 2.129], [10.301, 6.311, 9.374], [8.693, 4.182, 4.713], [8.713, 7.324, 0.749], [6.967, 9.013, 5.248], [1.27, 7.141, 7.105], [3.092, 5.598, 3.977], [6.069, 8.105, 2.025], [4.611, 8.858, 10.668], [6.436, 3.489, 7.472], [6.23, 6.633, 10.229], [0.316, 1.54, 8.252], [4.486, 3.93, 5.678], [3.969, 3.233, 1.562], [1.932, 7.232, 9.826], [9.192, 9.669, 2.446], [8.794, 0.002, 7.703], [9.417, 3.607, 9.068], [1.675, 8.01, 4.109], [1.192, 2.378, 0.532], [2.155, 5.093, 1.2], [6.514, 0.083, 3.297], [5.741, 1.031, 0.551], [7.322, 1.715, 5.443], [2.637, 1.802, 6.856], [4.025, 7.082, 7.221], [6.187, 2.888, 3.326], [9.929, 8.921, 9.587], [3.487, 7.522, 1.82], [9.228, 7.211, 3.928], [4.153, 0.979, 4.404], [4.152, 4.52, 8.872], [10.667, 2.548, 5.698], [1.46, 10.762, 5.003], [6.816, 5.957, 5.615], [0.481, 6.981, 1.65], [6.319, 3.548, 10.618], [9.478, 10.014, 5.295], [4.224, 9.975, 2.214], [7.974, 5.791, 8.422], [4.215, 9.142, 5.269], [0.986, 9.702, 7.553], [2.379, 1.16, 2.481], [1.461, 4.469, 9.297], [1.92, 10.277, 10.476], [7.408, 9.653, 10.093], [8.062, 2.274, 1.211], [3.563, 9.637, 8.392], [3.606, 1.839, 9.368]], "Si": [[3.037, 4.458, 5.113], [6.903, 2.021, 0.087], [9.47, 5.141, 8.574], [10.066, 3.323, 4.374], [4.598, 8.603, 1.477]]}}, "run_times": ["r²SCAN response to a field in our DFT code, 4 runs (97 to 100 atoms): 26 to 33 s each on one H100."]}